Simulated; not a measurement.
{"formula": "Rb3K3CrBr8", "space_group": "C2/m", "property": "band gap", "method": {"name": "HSE06, without phonons or spin–orbit coupling", "program": "dft", "known_error": "In our tests on 44 magnetic insulators of 3d metals, HSE06 missed the measured gap, mostly an edge of absorption, by 0.7 eV on average, and was usually too wide."}, "notes": ["The least direct gap is taken within one spin.", "HSE06's band edges were sought on its k-mesh, at points where the ground state's bands lie at or near their edges, and where its own levels pointed to a narrower gap. So a place that symmetry doesn't fix is usually taken from those bands, and is only rough.", "Excitations within a partly filled d shell can absorb light far below this gap.", "Coordinates of k are in the reciprocal axes of the conventional cell.", "The remaining notes are on the crystal's structure and ground state.", "r²SCAN+U+rVV10 can choose the wrong magnetic order, or give one to a crystal that really has none.", "With a U, an order of the d orbitals can distort a crystal far more than it really does."], "caution": "The crystal's structure or ground state is in some doubt; see the notes after the results.", "values": {"band_gap_eV": 3.04, "gap_type": "indirect, but nearly direct", "valence_top_at": "Γ", "conduction_bottom_at": "zone-boundary point k = (0.5, 0.5, −0.5)", "least_direct_gap_eV": 3.07, "least_direct_gap_at": "near k = (0, 0.5, 0.5)", "sizes_of_the_largest_moments_within_atomic_spheres_μB": {"Cr": 3.62}}, "structure": {"cell": {"a": 15.997, "b": 9.189, "c": 9.427, "beta": 124.42}, "sites": [["Rb", "2a", 0, 0, 0], ["Rb", "4e", 0.25, 0.25, 0], ["K", "2d", 0, 0.5, 0.5], ["K", "4f", 0.25, 0.25, 0.5], ["Cr", "2c", 0, 0, 0.5], ["Br", "4i", 0.2329, 0, 0.7242], ["Br", "4i", 0.2549, 0, 0.264], ["Br", "8j", 0.0033, 0.2011, 0.3086]], "relaxed_in": "r²SCAN+U+rVV10 (U = 1 eV on Cr)", "starting_structure": "a calculated one from the Alexandria database"}, "ground_state": {"method": "r²SCAN+U+rVV10", "program": "dft", "energy_above_hull_meV_per_atom": 40, "band_gap_eV": 1.49, "magnetic_order": "ferromagnetic", "kind_of_order_is_decided_in_this_method": false}, "notes_on_the_results": {"notes": ["Both edges belong to the majority spin.", "The remaining notes are on the crystal's structure and ground state.", "The crystal's relaxation began in space group R-3m with 15 atoms in the primitive cell, and didn't keep that symmetry.", "The magnetic order is undecided, since the lowest states are too close to rank with confidence. The spins lie 9.2 Å or more apart and hardly couple, so they would be paramagnetic at all but the lowest temperatures."]}, "run_times": {"this_property": ["HSE06 single point with band energies (15 atoms, 16 k-points, bands at 5 k-points, spin-polarised): 60 s on 16 vCPUs (Intel Xeon)."]}}